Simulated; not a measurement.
{"formula": "ScZr2TiN4", "space_group": "P2/m", "property": "relaxed structure and formation energy", "method": {"name": "r²SCAN", "program": "dft", "known_error": "On compounds other than oxides and halides in our tests, it missed measured formation enthalpies by 0.06 eV per atom and volumes by 1.6% on average. Its competing phases and elements may have used any of our builds. Put on one zero, their energies agreed within 0.13 meV per atom in nine of ten, but about one magnetic run in fifty ended in another state."}, "notes": ["A learned potential took the relaxation's first steps, and DFT finished it. No distortion of lower symmetry was looked for, except any that an order of spins or orbitals brings, so the crystal may be unstable against one.", "The hull is built from a list of measured and predicted phases of these elements, in the same method. Most of those were relaxed by a learned potential and then loosely by DFT, which in a few left the potential's cell as it was.", "In our tests the cohesive energies of 22 transition metals missed by 0.4 eV per atom on average, and a compound carries its elements' errors in proportion.", "The states at the Fermi level are averaged over about 0.1 eV.", "A label such as Zr1 counts that element's sites, in the structure's order.", "Our list of phases has no other structure of this formula, so none was compared."], "values": {"formation_energy_eV_per_atom": -1.978, "energy_above_hull_meV_per_atom": 49, "cohesive_energy_eV_per_atom": 6.88, "band_gap_eV": 0.0, "states_at_fermi_level_per_eV_per_atom": 0.35, "unenhanced_sommerfeld_coefficient_mJ_per_K2_per_mol_of_atoms": 0.81, "density_g_per_cm3": 6.12, "volume_Å3_per_atom": 11.24, "magnetic_order": "none", "dimensions_of_bonding": 3, "is_polar": false, "nearest_neighbours_Å": {"Ti–N": 2.2, "Sc–N": 2.23, "Zr–N": 2.25}, "neighbours": {"Sc": "6 N at 2.23 Å, 6 Zr at 3.16 Å, 4 Ti at 3.17 Å and 2 Sc at 3.17 Å [ScN₆ octahedron]", "Zr1": "6 N at 2.28 Å, 4 Sc at 3.16 Å, 2 Ti at 3.16 Å and 6 Zr at 3.17 Å [ZrN₆ octahedron]", "Zr2": "6 N at 2.25 Å, 4 Ti at 3.16 Å, 2 Sc at 3.16 Å and 6 Zr at 3.17 Å [ZrN₆ octahedron]", "Ti": "6 N at 2.20 Å, 6 Zr at 3.16 Å, 4 Sc at 3.17 Å and 2 Ti at 3.17 Å [TiN₆ octahedron]", "N1": "2 Ti at 2.20 Å, 1 Sc at 2.23 Å and 3 Zr (1 at 2.25 and 2 at 2.28 Å)", "N2": "1 Ti at 2.20 Å, 2 Sc at 2.23 Å and 3 Zr (2 at 2.25 and 1 at 2.28 Å)"}, "lowest_mixture_of_other_formulas": [{"formula": "ScZrN2", "space_group": "P4/mmm", "share_of_atoms": 0.5, "formation_energy_eV_per_atom": -2.106, "structure_is_from": "OQMD"}, {"formula": "TiN", "space_group": "Fm-3m", "share_of_atoms": 0.25, "formation_energy_eV_per_atom": -1.943, "structure_is_from": "the Materials Project"}, {"formula": "ZrN", "space_group": "P6_3/mmc", "share_of_atoms": 0.25, "formation_energy_eV_per_atom": -1.953, "structure_is_from": "our own calculations"}], "energy_above_that_mixture_meV_per_atom": 49}, "structure": {"cell": {"a": 5.472, "b": 3.173, "c": 5.494, "beta": 109.5}, "sites": [["Sc", "1a", 0, 0, 0], ["Zr", "1e", 0.5, 0.5, 0], ["Zr", "1g", 0.5, 0, 0.5], ["Ti", "1f", 0, 0.5, 0.5], ["N", "2m", 0.2394, 0, 0.7424], ["N", "2n", 0.2438, 0.5, 0.2526]], "relaxed_in": "r²SCAN", "before_relaxation": {"source": "a calculated one from the Alexandria database", "space_group": "P2/m", "cell": {"a": 5.511, "b": 3.181, "c": 5.525, "beta": 109.34}, "sites": [["Sc", "1a", 0, 0, 0], ["Zr", "1e", 0.5, 0.5, 0], ["Zr", "1g", 0.5, 0, 0.5], ["Ti", "1f", 0, 0.5, 0.5], ["N", "2m", 0.2371, 0, 0.7415], ["N", "2n", 0.2418, 0.5, 0.252]]}}, "notes_on_the_results": {"notes": ["Through its 6 N, Sc shares edges with 2 Sc, 6 Zr and 4 Ti, and corners with 6 Zr. Through its 6 N, Zr1 shares edges with 4 Sc, 6 Zr and 2 Ti, and corners with 6 Ti. Through its 6 N, Zr2 shares edges with 2 Sc, 6 Zr and 4 Ti, and corners with 6 Sc. Through its 6 N, Ti shares edges with 4 Sc, 6 Zr and 2 Ti, and corners with 6 Zr.", "The formation energy is relative to hcp Sc (ferromagnetic in r²SCAN, unlike the real metal; the moments lower that metal by about 40 meV per Sc atom), ω-Zr (lower in r²SCAN than its usual form), ω-Ti (lower in r²SCAN than its usual form) and N₂ molecules.", "The ZrN in the mixture lies 16 meV per atom below a measured form, which is in space group Fm-3m (COD 1538058).", "No lower state came from starting with parallel or opposed spins."]}, "run_times": {"relaxation_and_ground_state": ["The learned potential PET-MAD, first guess at the structure, which DFT may not use (8 atoms): 15 s on 4 vCPUs (AMD EPYC).", "r²SCAN single point, 7 runs (8 atoms): from 7 s (336 k-points, light settings) to 14 s (336 k-points, spin-polarised, light settings) on 4 vCPUs (AMD EPYC), summing to 73 s.", "r²SCAN single point, 6 runs: from 8 s (8 atoms, 960 k-points) to 13 s (16 atoms, 168 k-points, spin-polarised, light settings) on 16 vCPUs (AMD EPYC), summing to 61 s.", "r²SCAN relaxation, 2 runs (8 atoms): 10 s (420 k-points, 5 steps) and 12 s (960 k-points, 4 steps) on 16 vCPUs (AMD EPYC).", "r²SCAN single point with band energies (8 atoms, 490 k-points, bands at 690 k-points): 12 s on 16 vCPUs (AMD EPYC).", "Together these used 31 vCPU-minutes."]}}